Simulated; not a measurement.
{"compound": "Hf(C8H11)2Cl2", "formula": "C16H22Cl2Hf", "g_per_mol": 463.7, "ligands_with_charges_guessed_from_their_bond_lengths": {"C8H11": "Cc1c[c-](C)cc1C, bound by 5 C in the start", "Cl": "[Cl-], bound by 1 Cl in the start"}, "crystal": "This packing is hypothetical. The start is the measured structure of Zr(C8H11)2Cl2 (Marsh, 2004, doi:10.1107/S0108768104003878; COD 2102347), with its Zr replaced by Hf. A real crystal of the compound, if there is one, may pack or join in another way, which would probably make it less volatile. As it's used here, it's in C2/c and is made of molecules, with 2 C16H22Cl2Hf in a primitive cell.", "method": "Plane-wave PAW DFT in VASP 6.6.1, at 520 eV, without spin–orbit coupling. rev-vdW-DF2 relaxed the crystal, with its cell and in its starting symmetry unless a mode at Γ proved clearly unstable, and the free molecule. r²SCAN-D4, r²SCAN+rVV10 and, in all but the dearest crystals, PBE0-D4 are single points on those structures. The compound is taken to stay this crystal and to evaporate whole: melting, other crystal forms, the loss of a ligand and decomposition weren't calculated, so a value doesn't show that it can be sublimed. Each molecule is in a cube that keeps it over 9 Å from its images, with a dipole correction. The crystal's k-mesh is 3×2×2 for its energies, in a primitive cell of 6.6×9.1×14.1 Å. PBE0's exact exchange is cut off at 7 Å in both phases. No larger or smaller molecule was tried in the vapour. Its vibrations weren't calculated, so it has no vapour pressure, and the crystal's stability is untested.", "known_errors": ["In a check against measurements, rev-vdW-DF2 met our marks for enthalpies and temperatures, but missed our mark for changes between like compounds. They're mostly halides, carbonyls, cyclopentadienyls and β-diketonates, with no amide or alkoxide. Some vibrations, single points and gases' shapes were redone after its first scores.", "On 69 measured crystals the enthalpy's mean error was 13% in rev-vdW-DF2, 13% in r²SCAN-D4, 19% in r²SCAN+rVV10 and 11% in PBE0-D4, with biases of +8%, +3%, +17% and +3%. Part of that is the measurements', as two of one compound differ by 13% on average, in the 39 that have several. In rev-vdW-DF2 the change between 92 like pairs was off by 14 kJ/mol (81% of its mean size), with the right sign in 40 of the 53 changes of 10 kJ/mol or more.", "On 29, the kelvins at which a measured pressure is reached were off by 8%, 12%, 8% and 12%, in that order of methods, and the pressures by a mean 1.0, 1.6, 1.0 and 1.7 powers of ten. For the 16 metal-organics, hypothetical packings included, log10 of the calculated pressure over the measured one averaged +1.2, +1.9, +0.1 and +2.4, and 9 M(acac)3's entropies of sublimation were 12 to 20% too high, which r²SCAN+rVV10's high enthalpies offset.", "Hypothetical packings were off by 24% in 25 enthalpies and 15% in 6 temperatures, in rev-vdW-DF2. The worst temperature, ZrBr4's, was off by -44%.", "A second DFT program, our DFT code, repeated 44 early crystals' static energies on the same structures. It differed by a mean 1.5% in r²SCAN+rVV10, but was always lower in rev-vdW-DF2: by 4 to 7% for compounds with carbon, and by up to 18% for halides.", "In small crystals, 680 eV (six tested) or finer grids (five) moved the static energies by 0.6% at most. Another 3 Å on the least vacuum and the mesh's least repeat (eleven) moved them by up to 0.3%, or 2% in SbI3. A larger cell for the vibrations moved six crystals' entropies by up to 1.6%, and their lowest optical modes by up to 7%, but in 39 whose first cell had forces of over 0.04 eV/Å it moved the entropy by up to 6%, and in 17 of those a low mode by 10 to 58%. ", "For a random 30 early molecules of over 35 atoms, a longer search of the gas's shapes, from another seed, gained at most 0.6 kJ/mol (0.3% of the static energy). "], "spin": {"net_unpaired_electrons": "0", "about": "No other spin of the crystal's own molecule was calculated."}, "sublimation": [{"change": "Hf(C8H11)2Cl2, crystal → Hf(C8H11)2Cl2, gas", "static_energy_kJ_per_mol": {"rev-vdW-DF2": 136.7, "r²SCAN-D4": 117.0, "r²SCAN+rVV10": 140.5, "PBE0-D4": 114.3, "range": "26.2 kJ/mol, 21% of their mean size"}, "enthalpy_at_298_K_kJ_per_mol_guessed_as_2RT_less": {"rev-vdW-DF2": 131.8, "r²SCAN-D4": 112.0, "r²SCAN+rVV10": 135.5, "PBE0-D4": 109.3, "range": "26.2 kJ/mol, 21% of their mean size"}}], "parts_of_the_first_static_energy_kJ_per_mol": {"parting_the_rigid_molecules_in_rev-vdW-DF2": 147.6, "their_relaxing_in_the_gas_in_rev-vdW-DF2": -10.9, "the_D4_term_of_r²SCAN-D4": 71.2, "the_D4_term_of_PBE0-D4": 118.8}, "in_rev-vdW-DF2": {"mean_bonds_Å": {"relaxed_crystal": {"Hf–Cl": 2.426, "Hf–C": 2.512}, "gas": {"Hf–Cl": 2.408, "Hf–C": 2.517}}, "crystal": {"density_g_per_cm3": 2.01, "short_contacts_between_molecules_Å": {"C···H": 2.6, "Cl···H": 2.7, "C···C": 3.51}, "space_group": "C2/c", "hall_symbol": "-C 2yc", "cell_Å_and_degrees": [16.884, 6.632, 15.728, 90.0, 119.517, 90.0], "fractional_sites": "Hf 0.5000 0.6838 0.7500; Cl 0.6236 0.9246 0.8278; C 0.1928 0.9541 0.7600; C 0.9103 0.3293 0.4963; C 0.3436 0.4122 0.5371; C 0.5644 0.6917 0.6356; C 0.5173 0.3885 0.6642; C 0.5956 0.5111 0.6921; C 0.4688 0.6803 0.5732; C 0.4387 0.4924 0.5921; H 0.2301 0.0736 0.8137; H 0.1971 0.8139 0.7994; H 0.2288 0.9289 0.7181; H 0.8387 0.3163 0.4779; H 0.9139 0.3005 0.4291; H 0.4323 0.9855 0.5195; H 0.2927 0.5226 0.5320; H 0.3364 0.2738 0.5710; H 0.8263 0.8752 0.4613; H 0.1072 0.3189 0.6403; H 0.5179 0.2370 0.6914"}, "gas": {"Hf(C8H11)2Cl2": {"search": "The learned potential OrbMol-v2 relaxed 24 shaken starts, with any groups turned, and no other isomer tried. DFT relaxed the shape that it has in the crystal's start, and the potential's lowest. The second ended lower, by 2.0 kJ/mol. One ring was then turned halfway to its next atom and it was relaxed again, which gained under 0.3 kJ/mol, if anything.", "ligand_atoms_at_bonding_distance": "Hf has 10 C and 2 Cl", "dipole_D": 4.3, "structure_Å": "Hf 0.103 0.007 0.093; Cl 2.368 0.790 -0.134; Cl 0.168 -0.610 2.419; C -0.639 2.064 -2.661; C -2.542 -2.290 -0.206; C -0.431 2.704 2.445; C -2.947 0.852 1.812; C 1.567 -0.950 -3.056; C 2.592 -2.550 -0.497; C -0.198 2.495 -0.134; C -1.988 1.156 -0.597; C -0.703 -1.347 -1.827; C 0.042 -2.506 -0.007; C -0.903 1.865 -1.198; C -1.134 -2.009 -0.637; C -0.819 2.178 1.099; C -1.944 1.338 0.812; C 0.714 -1.426 -1.921; C 1.178 -2.153 -0.776; H 0.439 2.121 -2.874; H -1.070 1.258 -3.272; H -1.092 3.010 -3.005; H -3.255 -1.565 -0.624; H -2.855 -3.290 -0.552; H -2.640 -2.277 0.891; H 0.615 3.044 2.448; H -0.542 1.938 3.226; H -1.068 3.562 2.719; H -2.460 0.434 2.706; H -3.602 0.080 1.384; H -3.589 1.686 2.142; H 1.895 -1.807 -3.669; H 2.470 -0.434 -2.697; H 1.015 -0.264 -3.714; H 3.296 -1.743 -0.744; H 2.867 -3.435 -1.098; H 2.728 -2.807 0.564; H 0.697 3.102 -0.247; H -2.752 0.595 -1.134; H -1.356 -0.887 -2.567; H 0.067 -3.048 0.936"}}}, "run_times": ["r²SCAN single point on a molecule, to choose its spin, in VASP (41 atoms): 60 s on 16 vCPUs (Intel Xeon).", "rev-vdW-DF2 relaxation of a crystal and its cell in VASP (82 atoms): 946 s on 16 vCPUs (AMD EPYC).", "single points on a crystal, up to r²SCAN+rVV10, in VASP (82 atoms): 517 s on 16 vCPUs (AMD EPYC).", "single points on a crystal, up to PBE0, in VASP (82 atoms): 3,718 s on 32 vCPUs (AMD EPYC).", "rev-vdW-DF2 single point on a molecule in its crystal's shape, in VASP (41 atoms): 110 s on 16 vCPUs (Intel Xeon).", "a search of a molecule's shapes, with the learned potential OrbMol-v2 (41 atoms): 106 s on 8 vCPUs (Intel Xeon).", "rev-vdW-DF2 relaxation of a molecule in VASP, 3 runs (41 atoms): 805 to 1,777 s each on 16 vCPUs (AMD EPYC).", "single points on a molecule, up to r²SCAN+rVV10, in VASP (41 atoms): 387 s on 16 vCPUs (AMD EPYC).", "single points on a molecule, up to PBE0, in VASP (41 atoms): 180 s on 16 vCPUs (AMD EPYC)."]}